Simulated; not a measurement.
{"reaction": "MnCp(CO)2(NH3) → MnCp(CO)2 + NH3", "what": "Loss of NH3 from amminedicarbonyl(cyclopentadienyl)manganese as a neutral molecule, in the gas", "ligands": {"Cp": "cyclopentadienyl", "CO": "carbonyl", "NH3": "ammine"}, "about": "Each species is calculated as one uncharged molecule in vacuum, in its lowest form found, whatever its form in a real solid, liquid or vapour. Molecules are chosen to fill series, and some have never been made.", "series": ["Loss of L from MnCp(CO)2L as a neutral molecule, in the gas"], "method": {"program": "The DFT code, in Gaussian basis sets, with all electrons and scalar relativity (X2C).", "structures": "Shapes, conformers and spins were searched with the learned potential OrbMol-v2. The lowest few of each spin were then relaxed in PBE0-D3(BJ), which also gave the harmonic vibrations. That used x2c-TZVPPall on C and H, and the energies' basis on other atoms.", "energies": "Single points on those structures, each with a search for lower electronic states, in x2c-TZVPPall (quadruple zeta from K on) with added diffuse functions, and with no counterpoise correction. Open shells are unrestricted, and so is a singlet where that lowers it. Each species has the spin that is lowest in ωB97M-V, which is the main method. ωB97M(2) is a double hybrid. Its second-order term can fail badly for a partly filled d shell, above all in the first row.", "CCSD(T)": "On restricted Hartree–Fock orbitals, in x2c-TZVPPall, plus MP2's change on going to x2c-QZVPPall with added diffuse functions. Hf to Hg instead have cc-pwCVTZ-PP and cc-pwCVQZ-PP, with core potentials. The valence is correlated, with any shells just under it, and the rest is frozen. It isn't extrapolated to a complete basis.", "thermal_terms": "An ideal gas at 1 bar, of rigid rotors with PBE0-D3(BJ)'s unscaled harmonic vibrations. The entropy of modes under about 100 cm⁻¹ is damped by Grimme's formula. Only one conformer counts, so entropies and free energies of floppy molecules are rough. All the methods share these terms, and the spin–orbit shift.", "charges_and_bond_orders": "Intrinsic charges and spin populations come from the DFT code's own form of intrinsic atomic orbitals, and bond orders are Wiberg–Mayer indices in similar orbitals.", "spin_orbit_coupling": "Only degenerate radicals' first-order lowering is counted, from their PBE0 orbitals, or for a free atom from the DFT code's built-in PBE atom."}, "check_against_measurements": "On 25 measured binding enthalpies of neutral ligands (mostly CO on transition metals, and amines and ethers on group 13), ωB97M-V is off by a mean of 13 kJ/mol (12%), and misses the marks that were set beforehand. Its changes between like molecules are 52% off, and 23 of the 27 clear ones have the right sign. The other methods' mean errors are PBE0-D3(BJ) 14% (a miss), r²SCAN-D4 17% (a miss), ωB97M(2) 27% (a miss), CCSD(T) 9.9% on 18. CCSD(T)'s leaves out 2 cases with a free Cu atom or opposed spins, withheld by a rule made after this check showed that such values can be far off.", "check_of_the_search": "Of 139 random reactions that were searched again, with 2.5 times the effort and other random starts, 0 of 263 species and 2 of 32 saddles came out over 4 kJ/mol lower. The largest fall in a barrier was 41 kJ/mol (13%). The reaction enthalpies moved by a mean of 0.1 kJ/mol (0.04%). That leaves out 1 whose repeat hadn't ended.", "doubts": ["Some of these results are doubtful; see the notes after them."], "products_less_reactants": {"enthalpy_at_298_K_kJ_per_mol": {"ωB97M-V": 98.3, "PBE0-D3(BJ)": 92.8, "r²SCAN-D4": 118.0, "ωB97M(2)": 189.5, "CCSD(T)": 132.3}, "agreement": "The 5 values agree on its sign. They span 97 kJ/mol, or 98% of ωB97M-V's.", "its_parts_kJ_per_mol": {"ωB97M-V electronic energy": 110.8, "spin–orbit shift": 0.0, "PBE0-D3(BJ) zero-point energy": -17.6, "heating to 298 K": 5.1}, "PBE0-D3(BJ)_entropy_at_298_K_J_per_mol_K": 174, "ωB97M-V_Gibbs_energy_at_1_bar_kJ_per_mol": {"298 K": 46, "500 K": 11, "700 K": -23}, "D3(BJ)_dispersion's_part_of_PBE0's_value_kJ_per_mol": 13.1}, "the_broken_bond_in_PBE0-D3(BJ)": {"ligand": "NH3", "distances_Å": {"Mn–N": 2.073}, "bond_order": 0.38, "relaxed_force_constant_N_per_m": 136, "ligand's_intrinsic_charge_e": 0.22, "ligand's_Bader_charge_e": 0.13, "electronic_energy_to_part_the_unrelaxed_fragments_kJ_per_mol": 151, "their_relaxation_afterwards_kJ_per_mol": {"the rest": -45, "the ligand": 0}}, "ceilings_on_the_rate": {"method": "A rough ceiling, as no path was searched: the equilibrium constant, times the rate at which the two products would rejoin if every collision of hard spheres 5 Å across did so, and at most kT/h. A barrier to rejoining, a change of spin or the need to line up makes the real rate lower, perhaps by powers of ten. It's the forward rate alone, in the high-pressure limit, so a small molecule at a reactor's pressure can be far slower, and a surface far faster. The rates aren't checked against measurements, and an error of 10 kJ/mol changes one 8-fold at 300 °C. The methods share their entropies, whose error can be tenfold too, and isn't in the spread.", "200 °C": {"log10_of_the_rate_per_s": {"ωB97M-V": 8.2, "PBE0-D3(BJ)": 8.8, "r²SCAN-D4": 6.0, "ωB97M(2)": -1.9, "CCSD(T)": 4.5}, "spread_across_methods_in_powers_of_ten": 10.7, "in_ωB97M-V": {"set_by": "the products' parting", "ΔH_kJ_per_mol": 98, "log10_of_the_prefactor_of_exp(−ΔH/RT)_per_s": 19.0}}, "300 °C": {"log10_of_the_rate_per_s": {"ωB97M-V": 10.1, "PBE0-D3(BJ)": 10.6, "r²SCAN-D4": 8.3, "ωB97M(2)": 1.7, "CCSD(T)": 7.0}, "spread_across_methods_in_powers_of_ten": 8.8, "in_ωB97M-V": {"set_by": "the products' parting", "ΔH_kJ_per_mol": 97, "log10_of_the_prefactor_of_exp(−ΔH/RT)_per_s": 18.9}}, "400 °C": {"log10_of_the_rate_per_s": {"ωB97M-V": 11.3, "PBE0-D3(BJ)": 11.8, "r²SCAN-D4": 9.8, "ωB97M(2)": 4.3, "CCSD(T)": 8.7}, "spread_across_methods_in_powers_of_ten": 7.5, "in_ωB97M-V": {"set_by": "the products' parting", "ΔH_kJ_per_mol": 96, "log10_of_the_prefactor_of_exp(−ΔH/RT)_per_s": 18.8}}}, "species": [{"species": "MnCp(CO)2(NH3)", "name": "amminedicarbonyl(cyclopentadienyl)manganese", "formula": "C7H8MnNO2", "spin": "singlet", "spins_tried": ["singlet", "triplet", "quintet"], "starts_relaxed": {"by the learned potential": 58, "by DFT, until clearly higher": 3}, "in_PBE0-D3(BJ)": {"bonds_to_the_centre": [{"ligand": "Cp", "count": 1, "binds": "by 5 of its 5 possible donor atoms", "distances_Å": {"Mn–C": [2.103, 2.103, 2.147, 2.148, 2.161]}, "sum_of_those_bonds'_orders": 1.3, "ligand's_intrinsic_charge_e": -0.41}, {"ligand": "CO", "count": 2, "distances_Å": {"Mn–C": 1.762}, "bond_order": 1.13, "relaxed_force_constant_N_per_m": 339, "ligand's_intrinsic_charge_e": -0.2}, {"ligand": "NH3", "count": 1, "distances_Å": {"Mn–N": 2.073}, "bond_order": 0.38, "relaxed_force_constant_N_per_m": 136, "ligand's_intrinsic_charge_e": 0.22}], "angles_degrees": {"C–Mn–C": [92], "C–Mn–Cp": [123], "C–Mn–N": [94], "Cp–Mn–N": [122]}, "centre's_charge_e": {"intrinsic": 0.6, "Bader": 0.97}, "dipole_moment_D": 5.07, "highest_filled_level_eV": -5.55, "orbital_gap_eV": 4.66, "zero_point_energy_kJ_per_mol": 374.0, "entropy_at_298_K_J_per_mol_K": 430, "strongest_harmonic_infrared_bands_[cm⁻¹,km/mol]": [[603, 45], [694, 54], [1227, 123], [1993, 1171], [2050, 974]], "atoms_Å": "Mn 0.000 0.000 0.000; C 0.443 2.073 0.346; C 0.627 1.365 1.554; C -0.589 0.751 1.924; C -1.550 1.081 0.923; C -0.918 1.891 -0.044; H 1.183 2.660 -0.173; H 1.559 1.284 2.096; H -0.766 0.161 2.809; H -2.584 0.775 0.913; H -1.386 2.311 -0.921; C -0.987 -1.459 -0.003; O -1.699 -2.367 0.005; C 0.123 -0.001 -1.757; O 0.144 0.055 -2.910; N 1.783 -1.020 0.279; H 1.874 -1.365 1.226; H 2.584 -0.431 0.088; H 1.850 -1.821 -0.336"}}, {"species": "MnCp(CO)2", "name": "dicarbonyl(cyclopentadienyl)manganese", "formula": "C7H5MnO2", "spin": "triplet", "⟨S²⟩_in_ωB97M-V": 2.038, "spins_tried": ["singlet", "triplet", "quintet"], "electronic_energies_of_other_low_spins_over_this_one_kJ_per_mol": {"broken-symmetry singlet (a mixture of spins, with ⟨S²⟩ = 0.27 in ωB97M-V)": {"ωB97M-V": 22.6, "PBE0-D3(BJ)": 28.7, "r²SCAN-D4": 14.8, "ωB97M(2)": -17.4}}, "starts_relaxed": {"by the learned potential": 78, "by DFT, until clearly higher": 3}, "in_PBE0-D3(BJ)": {"bonds_to_the_centre": [{"ligand": "Cp", "count": 1, "binds": "by 5 of its 5 possible donor atoms", "distances_Å": {"Mn–C": [2.129, 2.13, 2.175, 2.175, 2.177]}, "sum_of_those_bonds'_orders": 1.15, "ligand's_intrinsic_charge_e": -0.43}, {"ligand": "CO", "count": 1, "distances_Å": {"Mn–C": 1.814}, "bond_order": 0.99, "relaxed_force_constant_N_per_m": 247, "ligand's_intrinsic_charge_e": -0.15}, {"ligand": "CO", "count": 1, "distances_Å": {"Mn–C": 1.826}, "bond_order": 0.97, "relaxed_force_constant_N_per_m": 238, "ligand's_intrinsic_charge_e": -0.15}], "angles_degrees": {"C–Mn–C": [102], "C–Mn–Cp": [128, 129]}, "centre's_charge_e": {"intrinsic": 0.73, "Bader": 0.96}, "centre's_intrinsic_spin_population": 1.99, "dipole_moment_D": 2.12, "highest_filled_level_eV": -5.94, "orbital_gap_eV": 3.37, "zero_point_energy_kJ_per_mol": 265.8, "entropy_at_298_K_J_per_mol_K": 411, "strongest_harmonic_infrared_bands_[cm⁻¹,km/mol]": [[560, 95], [634, 60], [828, 60], [2018, 1912], [2112, 825]], "atoms_Å": "Mn 0.000 0.000 0.000; C -0.687 -1.581 1.326; C 0.251 -2.077 0.394; C 1.490 -1.394 0.613; C 1.300 -0.486 1.677; C -0.050 -0.577 2.096; H -1.722 -1.875 1.408; H 0.080 -2.856 -0.333; H 2.410 -1.571 0.079; H 2.036 0.197 2.072; H -0.509 0.004 2.881; C 0.334 -0.009 -1.783; O 0.580 -0.080 -2.898; C -0.917 1.564 0.215; O -1.496 2.531 0.409"}}, {"species": "NH3", "name": "ammonia", "formula": "H3N", "smiles": "N", "spin": "singlet"}], "notes_on_the_results": {"doubts": ["ωB97M-V's reaction energy is 34 kJ/mol below CCSD(T)'s 145 (both electronic), so the main value is unsure.", "The reaction energy by ωB97M(2) lies 72 kJ/mol outside the range of ωB97M-V, PBE0-D3(BJ) and r²SCAN-D4. Either side may be wrong, as where one determinant describes a species badly.", "The methods disagree on the spin of MnCp(CO)2: the broken-symmetry singlet (a mixture of spins, with ⟨S²⟩ = 0.27 in ωB97M-V) is lower in ωB97M(2). Every value is for the triplet.", "CCSD(T) is unsure for MnCp(CO)2(NH3), whose T1 diagnostic is 0.040."]}, "run_times": ["search over shapes, conformers and spins, with the learned potential OrbMol-v2, 3 runs (4 to 19 atoms): 11 to 257 s each on 4 vCPUs (AMD EPYC, Intel Xeon).", "PBE0-D3(BJ) relaxations and vibrations, in the DFT code, 2 runs (15 to 19 atoms): 1,043 to 1,215 s each on 8 vCPUs (AMD EPYC).", "single points in four functionals, with PBE0's charges and bond orders, in the DFT code, 3 runs (15 to 19 atoms): 337 to 1,723 s each on 8 vCPUs (AMD EPYC, Intel Xeon).", "PBE0-D3(BJ) relaxations and vibrations, in the DFT code (4 atoms): 7 s on 4 vCPUs (AMD EPYC).", "single points in four functionals, with PBE0's charges and bond orders, in the DFT code (4 atoms): 15 s on 4 vCPUs (AMD EPYC).", "CCSD(T) in a triple-zeta basis, and MP2 in a quadruple-zeta one, in the DFT code (19 atoms): 1,084 s on 32 vCPUs (AMD EPYC).", "CCSD(T) in a triple-zeta basis, and MP2 in a quadruple-zeta one, in the DFT code (15 atoms): 142 s on one H200.", "CCSD(T) in a triple-zeta basis, and MP2 in a quadruple-zeta one, in the DFT code (4 atoms): 3 s on 4 vCPUs (AMD EPYC).", "PBE0-D3(BJ) single points of the two unrelaxed fragments, in the DFT code (15 atoms): 27 s on 8 vCPUs (AMD EPYC)."]}